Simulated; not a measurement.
{"formula": "LiTbP4O12", "space_group": "C2/c", "property": "band gap under pressure", "method": {"name": "r²SCAN, from cells of slightly less and more volume with the shape and atoms relaxed, at 0 K", "program": "our DFT code", "known_error": "In our tests of r²SCAN on nine mostly stiff crystals without moments, the gap's dE/d ln V was on average 1.0 eV from the measured one and its dE/dP 7 meV per GPa, though a soft crystal's error per GPa can be many times that; none of those tests used our PAW files with 4f in the core."}, "notes": ["With 4f held in the core, the band edges are those of the other electrons, and the real crystal may have a 4f level between them.", "The remaining notes are on the crystal's structure and ground state.", "Tb is calculated as trivalent, with its 4f electrons held in the core, so their moment and levels are left out. Its PAW file is pslibrary's, regenerated with an added f projector that was set by agreement with VASP.", "Tb's filled 4f level can really lie above the anions' bands, and narrow the gap greatly.", "The gap in r²SCAN is usually too narrow, unless a real 4f level lies inside it."], "values": {"gap_slope_with_pressure_meV_per_GPa": 60.1, "gap_slope_with_log_volume_eV": -3.6, "least_direct_gap_slope_with_log_volume_eV": -3.64, "hydrostatic_bulk_modulus_GPa": 59.9}, "structure": {"cell": {"a": 16.279, "b": 7.021, "c": 9.6, "beta": 126.14}, "sites": [["Li", "4e", 0, 0.2064, 0.25], ["Tb", "4e", 0, 0.7033, 0.25], ["P", "8f", 0.1374, 0.9471, 0.6602], ["P", "8f", 0.1463, 0.3493, 0.5969], ["O", "8f", 0.0648, 0.0032, 0.2025], ["O", "8f", 0.0704, 0.4147, 0.4161], ["O", "8f", 0.113, 0.2172, 0.0439], ["O", "8f", 0.1283, 0.3847, 0.7295], ["O", "8f", 0.1568, 0.1245, 0.5802], ["O", "8f", 0.2449, 0.079, 0.3428]], "relaxed_in": "r²SCAN", "starting_structure": "a measured one from the Crystallography Open Database"}, "ground_state": {"method": "r²SCAN", "program": "our DFT code", "energy_above_hull_meV_per_atom": 0, "band_gap_eV": 6.92, "magnetic_order_without_4f_moments": "none"}, "notes_on_the_results": {"notes": ["With 2% less and more volume (steps of 0.02 in ln V), and the shape and atoms relaxed, the pressure changes by +1.24 and −1.16 GPa, which is a bulk modulus of 59.9 GPa. Each 1% of volume changes a by 0.34%, b by 0.32% and c by 0.48%, and the angles too.", "The r²SCAN gap changes by +70 meV when squeezed and by −73 meV when stretched, so dE/d ln V is −3.60 eV and dE/dP is 60.1 meV per GPa.", "The least direct gap changes by +70 meV when squeezed and by −75 meV when stretched, so its dE/d ln V is −3.64 eV and its dE/dP is 60.7 meV per GPa."]}, "run_times": {"this_property": ["Our DFT code, r²SCAN relaxation in a fixed cell, 9 runs (36 atoms, 96 k-points): from 27 s (2 steps) to 68 s (8 steps) on 16 vCPUs (AMD EPYC), summing to 6.6 min.", "Our DFT code, r²SCAN single point with band energies, 3 runs (36 atoms, 24 k-points, bands at 51 k-points): 15 to 17 s each on 16 vCPUs (AMD EPYC), summing to 48 s.", "Together these used 2.0 vCPU-hours."]}}